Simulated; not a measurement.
{"formula": "La3YAl8", "space_group": "P3m1", "property": "surface energy and work function", "of": {"face": "(0 0 0 1)", "terminations": ["Al, with La at 0.57 Å beneath it as cut", "La, with 3 Al at 1.72 Å beneath it as cut"]}, "method": {"name": "r²SCAN on a slab", "program": "dft", "known_error": "In our r²SCAN tests, work functions were 0.2 eV too low on average and up to 0.7 (37 faces of 16 crystals), and five elements' mean surface energies within 21% of measurement; compounds' are untested."}, "notes": ["The surface stress is rough: in our test on one face of a metal, it went from 0.8 to 1.9 N/m with the mesh and the thickness.", "The cut breaks 32.1 La–Al (3.36 to 3.46 Å), 10.7 Al–Al (2.95 Å) and 10.7 La–La (3.52 Å) bonds per nm², for the two new faces together.", "The slab's two sides differ, so its energy and stress are their means, and any pair of numbers is in the order of the terminations.", "The slab is bare and stoichiometric. A learned potential (PET-OMat) chose its cut and starting positions, from which r²SCAN relaxed it, with its middle held. A reconstruction may have been missed, and no other thickness was tried."], "values": {"mean_surface_energy_J_per_m2": 1.03, "work_function_eV": [3.01, 1.75], "mean_tensile_surface_stress_averaged_over_directions_N_per_m": 1.4, "outer_atoms_move_out_from_slab_middle_A": [{"Al": -0.34}, {"La": -0.18}]}, "structure": {"cell": {"a": 5.692, "c": 9.388}, "sites": [["La", "1a", 0, 0, 0], ["La", "1a", 0, 0, 0.3583], ["La", "1b", "1/3", "2/3", 0.4937], ["Y", "1b", "1/3", "2/3", 0.8612], ["Al", "1c", "2/3", "1/3", 0.4328], ["Al", "1c", "2/3", "1/3", 0.9282], ["Al", "3d", 0.4962, 0.5038, 0.1748], ["Al", "3d", 0.8368, 0.1632, 0.6844]], "relaxed_in": "r²SCAN", "starting_structure": "a calculated one from the Alexandria database", "slab": {"atoms": 24, "thickness_A": 18.8, "surface_cell": {"a": 5.69, "b": 5.69, "gamma": 120.0}}}, "ground_state": {"method": "r²SCAN", "program": "dft", "energy_above_hull_meV_per_atom": 31, "magnetic_order": "none"}, "notes_on_the_results": {"notes": ["Another cut of this face gives 1.04 J/m², as the mean of its two sides."]}, "run_times": {"this_property": ["The learned potential PET-OMat, first guess at the structure, which DFT may not use (12 atoms): 8 s on 4 vCPUs (Intel Xeon).", "The learned potential PET-OMat, screening and relaxations of candidate slabs, 3 runs (at most 112 atoms): from 69 s (1 face) to 4.3 min (12 faces) on 16 vCPUs (AMD EPYC), summing to 7.2 min.", "r²SCAN relaxation in a fixed cell, 5 runs (cell with vacuum): from 18 s (24 atoms, 49 k-points, 6 steps) to 5.0 min (72 atoms, 16 k-points, 5 steps) on 16 vCPUs, summing to 10 min.", "r²SCAN single point, 10 runs: from 12 s (24 atoms, 100 k-points, cell with vacuum) to 88 s (72 atoms, 25 k-points, cell with vacuum) on 16 vCPUs, summing to 7.2 min.", "Together these used 6.6 vCPU-hours.", "These runs were for 5 cuts of its faces together."]}}